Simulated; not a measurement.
{"formula": "GaAlTeS", "space_group": "P3m1", "property": "refractive index and optical absorption", "method": {"name": "r²SCAN with spin–orbit coupling, by independent particles, with the shift that would give HSE06's gap without the coupling, and without excitons, local fields or phonons", "program": "dft", "known_error": "In our tests it missed 15 measured gaps of compounds of Tl, Pb or Bi by 0.4 eV on average, mostly too low, and eight refractive indices were 4% too high."}, "notes": ["Each transition is smeared by 0.1 eV, which limits how well an onset is placed.", "Local fields would lower the index and the absorption most for light polarised perpendicular to its layers. In our tests on four layered semiconductors, that index less the one within the layers was 0.2 to 0.6 too high, so a large birefringence may be half the real one, and a small one many times too small or of the wrong sign.", "The onsets share the error of HSE06's gap. In our tests on 150 semiconductors to which it gave 1 to 4 eV, HSE06 missed the measured gap by 0.3 eV on average, and was up to about 1 eV too narrow in ionic ones.", "The remaining notes are on the crystal's structure and ground state.", "The gap in r²SCAN+rVV10 is typically 20 to 30% too narrow, by our tests.", "With spin–orbit coupling a gap in r²SCAN+rVV10 is usually too narrow, so it needn't be nearer the real one than the gap without."], "caution": "Some of these results are doubtful; see the notes after them.", "structure": {"cell": {"a": 3.842, "c": 8.163}, "sites": [["Ga", "1a", 0, 0, 0], ["Al", "1a", 0, 0, 0.3016], ["Te", "1b", "1/3", "2/3", 0.8325], ["S", "1c", "2/3", "1/3", 0.4104]], "relaxed_in": "r²SCAN+rVV10", "starting_structure": "a calculated one from the Alexandria database"}, "values": {"refractive_index_at_long_wavelengths": 2.69, "electronic_permittivity": 7.24, "refractive_index_at_589_nm": 2.96, "refractive_index_at_589_nm_by_polarisation": {"across c": 3.01, "along c": 2.88}, "birefringence_at_long_wavelengths": 0.149, "birefringence_at_589_nm": 0.132, "abbe_number": null, "onset_of_direct_absorption_at_1_per_μm_eV": 1.9, "onset_above_band_gap_eV": 0.58, "onset_of_direct_absorption_at_10_per_μm_eV": 2.82, "direct_absorption_at_589_nm_per_μm": 1.3, "efficiency_of_an_ideal_solar_cell_0.5_μm_thick_by_direct_absorption_percent": 18.7}, "ground_state": {"method": "r²SCAN+rVV10", "program": "dft", "energy_above_hull_meV_per_atom": 107, "magnetic_order": "none"}, "notes_on_the_results": {"notes": ["Every transition is moved up by 0.26 eV, which without the coupling would make the least direct gap 1.61 eV, as in HSE06. The coupling narrows r²SCAN's least direct gap by 0.29 eV, to 1.06 eV, which the shift makes 1.33 eV. It narrows r²SCAN's band gap by 0.29 eV, and the same change turns the 1.61 eV in HSE06 into 1.32 eV.", "Direct absorption that is under 1 per μm, but can still matter in a thick piece, begins at the least direct gap of 1.33 eV.", "Some polarisation reaches 1 per μm at 1.75 eV, and at 2.33 eV all of them do, a spread of 0.58 eV. By axis, it is first reached at 2.33 eV across c and 1.75 eV along c.", "Up to 8 eV, the mean ε₂, smoothed by 0.1 eV, has peaks of 15 at 5.1 eV and 7.5 at 7.2 eV.", "Light of 589 nm lies above the direct gap, so the index there is the real part of a complex one, which we haven't tested and which can change fast with the wavelength. The mean index rises by 0.2603 from 656 to 486 nm, for an Abbe number of 7.6, which doesn't count, since the crystal absorbs at or near those wavelengths.", "Sunlight (AM1.5G) offers 35.4 mA/cm² above the band gap of 1.32 eV, of which a film 500 nm thick on a mirror, with no reflection at its front, absorbs 20.1. With only the radiative loss of a perfect absorber with that gap, a film's efficiency would be 18.7%.", "Without the coupling, by the same functional and shift, absorption would reach 1 per μm at 1.97 eV, which is 0.36 eV above its band gap of 1.61 eV; the spread between polarisations would be 0.61 eV; at 589 nm the absorption would be 1.5 per μm and the index 2.96; a film's efficiency would be 19.8%."]}, "run_times": {"this_property": ["r²SCAN single point, 2 runs (4 atoms): 5 s (108 k-points) and 7 s (450 k-points) on 4 vCPUs (AMD EPYC).", "r²SCAN single point with band energies, 3 runs (4 atoms, 108 k-points): from 5 s (bands at 9 k-points) to 9 s (bands at 59 k-points) on 4 vCPUs (AMD EPYC), summing to 22 s.", "HSE06 single point with band energies (4 atoms, 196 k-points, bands at 3 k-points): 17 s on 16 vCPUs (AMD EPYC).", "r²SCAN+SOC single point with band energies (4 atoms, 108 k-points, with a search for the band edges over many further k-points): 5 s on 16 vCPUs (AMD EPYC).", "r²SCAN+SOC single point with independent-particle optics (4 atoms, 243 k-points, 30,375-point k-mesh for the optics, 78 bands): 4.7 min on 16 vCPUs (AMD EPYC).", "r²SCAN single point with independent-particle optics (4 atoms, 243 k-points, 30,375-point k-mesh for the optics, 39 bands): 58 s on 16 vCPUs (AMD EPYC).", "r²SCAN single point with independent-particle optics (4 atoms, 243 k-points, 39 bands, k·p interpolation between the k-points): 12 s on 4 vCPUs (AMD EPYC).", "Together these used 99 vCPU-minutes."]}}